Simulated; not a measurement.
{"formula": "Y10IrAl3", "space_group": "P6_3/mmc", "property": "surface energy and work function", "of": {"face": "(1 0 -1 1)", "terminations": ["Y, with Y at 0.16 Å and 2 Al at 0.87 Å beneath it as cut", "Y, with 2 Al at 0.70 Å beneath it as cut"]}, "method": {"name": "r²SCAN on a slab", "program": "dft", "known_error": "In our r²SCAN tests, work functions were 0.2 eV too low on average and up to 0.7 (37 faces of 16 crystals), and five elements' mean surface energies within 21% of measurement; compounds' are untested."}, "notes": ["The surface stress is rough: in our test on one face of a metal, it went from 0.8 to 1.9 N/m with the mesh and the thickness.", "The cut parts a slightly buckled plane of atoms, and a face that ends in the whole plane can have very different values.", "The cut breaks 22.0 Y–Y (3.51 to 3.66 Å), 12.2 Y–Al (3.06 to 3.52 Å) and 1.6 Y–Ir (2.79 Å) bonds per nm², for the two new faces together.", "The slab's two sides differ, so its energy and stress are their means, and any pair of numbers is in the order of the terminations.", "The slab is bare and stoichiometric. A learned potential (PET-OMat) chose its cut and starting positions, from which r²SCAN relaxed it, with its middle held. A reconstruction may have been missed, and no other thickness was tried.", "The values leave out spin–orbit coupling."], "values": {"mean_surface_energy_J_per_m2": 1.21, "work_function_eV": [3.0, 3.26], "mean_tensile_surface_stress_averaged_over_directions_N_per_m": 1.3, "outer_atoms_move_out_from_slab_middle_A": [{"Y": 0.13}, {"Y": -0.2}]}, "structure": {"cell": {"a": 9.643, "c": 9.621}, "sites": [["Y", "2a", 0, 0, 0], ["Y", "6h", 0.541, 0.082, 0.25], ["Y", "12k", 0.2074, 0.4148, 0.0597], ["Ir", "2c", "1/3", "2/3", 0.25], ["Al", "6h", 0.8871, 0.7742, 0.25]], "relaxed_in": "r²SCAN", "starting_structure": "a calculated one from the Materials Cloud three-dimensional crystals database, as copied in the data set Massive Atomic Diversity", "slab": {"atoms": 56, "thickness_A": 12.6, "surface_cell": {"a": 9.64, "b": 13.62, "gamma": 69.3}}}, "ground_state": {"method": "r²SCAN", "program": "dft", "energy_above_hull_meV_per_atom": 8, "magnetic_order": "none"}, "notes_on_the_results": {"notes": ["Another cut of this face gives 1.18 J/m², as the mean of its two sides.", "Another cut of this face gives 1.21 J/m²."]}, "run_times": {"this_property": ["The learned potential PET-OMat, first guess at the structure, which DFT may not use (28 atoms): 7 s on 4 vCPUs (Intel Xeon).", "The learned potential PET-OMat, screening and relaxations of candidate slabs, 3 runs (at most 112 atoms): from 76 s (1 face) to 7.2 min (13 faces) on 16 vCPUs, summing to 11 min.", "r²SCAN relaxation in a fixed cell, 7 runs (cell with vacuum): from 91 s (56 atoms, 16 k-points, 6 steps) to 5.4 min (112 atoms, 12 k-points, 8 steps) on 16 vCPUs (AMD EPYC), summing to 20 min.", "r²SCAN single point, 12 runs: from 24 s (28 atoms, 252 k-points) to 4.4 min (112 atoms, 24 k-points, cell with vacuum) on 16 vCPUs (AMD EPYC), summing to 25 min.", "Together these used 15 vCPU-hours.", "These runs were for 7 cuts of its faces together."]}}